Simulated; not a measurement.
{"material": "rutile TiO₂ with 1 Ge for Ti in 8 formula units, as a (001) film at +2% biaxial strain", "wanted": "its permittivity, soft modes and gap, as a capacitor's dielectric", "series": ["rutile TiO₂ with 1 M for Ti in 8 formula units, as a (001) film at +2% biaxial strain: M changes", "rutile TiO₂ with 1 Ge for Ti in 8 formula units, as a (hkl) film at +2% biaxial strain: the film's plane changes", "rutile TiO₂ with 1 Ge for Ti in 8 formula units, as a (001) film under biaxial strain: the strain changes"], "method": "Plane-wave PAW DFT in VASP 6.6.1 (a patched build, r10), at 0 K and without spin, in a neutral periodic cell, Ti₇GeO₁₆. It has a cutoff of 600 eV, mostly the GW potentials, a correction for Pulay stress, and 16 k-points, moved a quarter of a step off Γ. The learned potential PET-MAD searched for distortions from 33 shaken starts, and PBEsol relaxed its lowest 3 minima and went on from the lowest. Each functional relaxed the atoms and the lattice itself, and went on downhill wherever a vibration at Γ was unstable, alone or with a strain, whose stiffness was taken from the learned potential. So only distortions with this cell's period were tried. The film is a bulk cell with no surfaces, which can stretch and shear out of its plane. Its strain is counted from the stress-free cell's lattice in the same functional, with the shear that its dopants' order gives it, and is positive in tension. Force constants are by central differences: along all 69 directions in PBEsol, and along the soft and polar ones (11 in r²SCAN+rVV10 and 17 in the LDA) in the others, with PBEsol's between the rest. Optical permittivities and Born charges are by perturbation theory, which VASP doesn't have for meta-GGAs. So each permittivity that is labelled r²SCAN+rVV10 has that functional's structure and forces, but PBEsol's optical part and Born charges on that structure. For fields of 1 MV/cm, the atoms are relaxed at fixed strain under the field's forces on their zero-field Born charges, with the symmetry that the field leaves. Gaps are on a finer mesh through Γ. A hybrid's is for the r²SCAN+rVV10 structure, as PBEsol's gap there plus the hybrid's change from it on a coarse mesh. The dielectric-dependent hybrid is PBE0 with its share of exact exchange set to 1 over PBEsol's mean optical permittivity there. In r²SCAN+rVV10 the force on an atom of Ge has a numerical ripple as it crosses the real-space grid. That was measured by sliding the whole crystal rigidly, at one k-point, and taken off the force constants, though some of it remains in the structure and in the values in a field. ", "definitions": "Permittivities are relative and at fixed strain, for one domain with classical ions at 0 K, and have no part from moving walls, hopping defects or carriers. a, b and c are the conventional axes of the ideal rutile structure, as this cell deforms them. Where it shears them, values along a, b and c are along the three perpendicular directions that lie nearest to them. A mean is a third of the trace. A numerical range is for every force constant being 0.1 eV/Å² stiffer or softer, and a permittivity is given as over a value where a direction that carries a dipole is too flat to resolve. The permittivity between two fields is the change in electric displacement over the change in field, each applied to the relaxed cell. An axis's soft mode is the lowest transverse vibration that gives at least a tenth of the ions' permittivity along it, or else the one that gives most. Where several give about a tenth, a slight change in the forces can change which that is. Even with no strain, a film's plane can split equal vibrations, and so their share. A negative frequency is an imaginary one. A polar distortion is one that allows a polarisation which the ions on their ideal sites wouldn't, and may be only a dopant's off-centring. Shifts are from the nearest ideal sites, less the anions' mean shift. Their polarisation has no part from the electrons, and includes that of the atoms that move around a dopant or vacancy, which isn't ferroelectricity. Space groups hold within 0.012 Å, and coordinations are Hoppe's effective ones. A cell's framework is the bonds of the cations on Ti's sites, up to 1.3 times each one's mean length. The cell counts as its phase while it keeps most of the ideal framework's bonds, gains few others, and keeps roughly its shape, so it may be tilted, distorted, or rebuilt around a dopant.", "known_errors": ["Against measurements, where the first method is judged by marks that were set beforehand. In these checks alone, a cell with any polar distortion counts as having a 1/ε of 0, since none of the measured crystals is ferroelectric.", "1/ε of rutile, anatase, SnO₂ and GeO₂ at room temperature, in r²SCAN+rVV10, PBEsol and the LDA: 7 values are off by a mean 27%, 31% and 21%, or with signs −23%, −31% and −19% (mark 20%). That misses.", "1/ε of rutile, titanates and BaZrO₃ under 50 K, in r²SCAN+rVV10, PBEsol and the LDA: 6 values are off by a mean 32%, 49% and 31%, or with signs −27%, −49% and −2.7% (mark 20%). That misses.", "1/ε between undoped oxides or their axes, in r²SCAN+rVV10, PBEsol and the LDA: 20 changes are off by 23%, 24% and 26% of their mean size (mark 50%); the sign is right in 20, 20 and 20 of 20 (mark 80%). That passes. Scored again afterwards, with each polar cell's own permittivity: 20 changes are off by 24%, 26% and 26% of their mean size; the sign is right in 20, 19 and 20 of 20.", "1/ε with doping or alloying, in rutile, perovskites and MgO, where Al in rutile has only a sign, in r²SCAN+rVV10, PBEsol and the LDA: 7 changes are off by 132%, 122% and 136% of their mean size (mark 50%); the sign is right in 8, 5 and 7 of 10 (mark 80%). That misses. Scored again afterwards, with each polar cell's own permittivity: 7 changes are off by 62%, 72% and 63% of their mean size; the sign is right in 8, 6 and 7 of 10.", "Anatase's soft mode under strain, with no measurement on strained rutile, in r²SCAN+rVV10, PBEsol and the LDA: 3 changes are off by 113%, 121% and 62% of their mean size (mark 50%); the sign is right in 3, 3 and 3 of 3 (mark 100%). That misses.", "SrTiO₃'s permittivity between ±1 MV/cm at room temperature, from a fit that is probably extrapolated, and which of two directions in rutile a field lowers more, in r²SCAN+rVV10, PBEsol and the LDA: 1 value is off by 39%, 54% and 17%, or with signs 39%, 54% and 17% (mark 30%); the sign is right in 1, 1 and 1 of 1 (mark 100%). That misses.", "Undoped oxides' soft modes at room temperature, in r²SCAN+rVV10, PBEsol and the LDA: 11 values are off by a mean 17%, 27% and 15%, or with signs −14%, −27% and −9% (mark 15%). That misses.", "Lattice constants from rutile to RuO₂, IrO₂ and SnO₂, in r²SCAN+rVV10, PBEsol and the LDA: 6 changes are off by 10%, 17% and 16% of their mean size (mark 20%); the sign is right in 6, 6 and 6 of 6 (mark 100%). That passes.", "Undoped oxides' lattice constants at room temperature, in r²SCAN+rVV10, PBEsol and the LDA: 12 values are off by a mean 0.2%, 0.3% and 1.2%, or with signs −0.2%, −0.3% and −1.2% (mark 0.5%). That passes.", "Undoped oxides' optical permittivity, which for the first method is PBEsol's on its structure, in r²SCAN+rVV10, PBEsol and the LDA: 7 values are off by a mean 15%, 16% and 15%, or with signs 15%, 16% and 15% (mark 10%). That misses.", "Undoped oxides' gaps, mostly optical ones, in HSE06, the dielectric-dependent hybrid, r²SCAN+rVV10, PBEsol and the LDA: 18 values are off by a mean 8%, 6%, 29%, 42% and 40%, or with signs −2.6%, 3.0%, −29%, −42% and −40% (mark 10%); 11 changes are off by 38%, 20%, 38%, 48% and 43% of their mean size (mark 50%); the sign is right in 10, 11, 10, 9 and 10 of 11 (mark 80%). That passes.", "Undoped rutile TiO₂ is much too soft here. Its permittivity in r²SCAN+rVV10 is about 270 along a and 440 along c, against a measured 90 and 167 at room temperature, and 115 and 251 at 4 K (Samara and Peercy). So it probably turns polar too readily with strain or dopants. In PBEsol even the stress-free crystal distorts, by its vibration at (½, ½, ¼), which the real one doesn't.", "A ferroelectric cell's permittivity is that of one frozen domain. So a dopant or strain that makes it more polar can lower it here, and yet raise it at room temperature, by bringing the Curie point nearer. No such permittivity has a check against measurements.", "A finer k-mesh moved a soft mode's force constant by up to 0.1 eV/Å² in rutile, anatase and SrTiO₃, which is about 3% of a permittivity of 100, and 30% of one of 1,000. Equivalent axes can differ by as much. Four cases were repeated whole on finer meshes, which moved their gaps by under 1%.", "In the first 63 repeats in Quantum ESPRESSO, with other potentials, PBEsol's 1/ε differed by a median 3%. Soft crystals differed more: KTaO₃'s permittivity was about 330 here and 2,500 there, and BaO's 109 and 75.", "A doped cell is one arrangement, and not an average over them. So the arrangement, and the cell's shape, can decide the sign of a change, and of a trend with the share.", "The learned potential slightly favours polar forms. Of the first 135 cells that were searched again from another seed, two ended lower, by 1 and 4 meV per formula unit. "], "doubts": ["Some of these results are doubtful; see the notes after them."], "static_permittivity_normal_to_the_film": {"LDA": 205}, "principal_static_permittivities": {"LDA": [85.1, 205, 370]}, "normal to the film": {"static_permittivity's_numerical_range": {"LDA": [194, 218]}, "permittivity_between_fields_of_±1_MV_per_cm": {"LDA": 167}, "polarisation_gained_in_each_field_uC_per_cm2": {"LDA": [14.69, 14.69]}, "energy_stored_in_each_field_J_per_cm3": {"LDA": [6.63, 6.63]}}, "its_share_of_the_ions'_permittivity": {"LDA": [0.58, 0.58, 0.63]}, "gap_eV": {"LDA": 1.86, "HSE06": 3.5, "dielectric-dependent hybrid": 3.22}, "dielectric-dependent_hybrid's_share_of_exact_exchange": 0.141, "space_group": {"r²SCAN+rVV10": "P-1", "PBEsol": "P1, with a polar distortion", "LDA": "C2/m"}, "a_b_c_A": {"LDA": [4.623, 4.623, 2.882]}, "angles_deg": {"LDA": [90.0, 90.0, 89.9]}, "volume_per_formula_unit_A3": {"LDA": 30.8}, "polarisation_of_the_ions'_shifts_by_formal_charges_uC_per_cm2": {"LDA": 0.0}, "as_a_film": {"energy_over_the_stress-free_cell_meV_per_formula_unit": {"LDA": 27.7}}, "changes": {"from": "rutile TiO₂ with 1 Ge for Ti in 8 formula units, as a (001) film at 0% biaxial strain", "1000 over the static permittivity normal to the film": {"LDA": -1.7, "methods_agree_on_the_sign": "yes"}, "the permittivity between fields of ±1 MV/cm normal to the film": {"LDA": 26.0, "methods_agree_on_the_sign": "yes"}, "the gap, in eV": {"LDA": 0.06, "HSE06": 0.04, "dielectric-dependent hybrid": 0.09, "methods_agree_on_the_sign": "yes"}}, "notes_on_the_results": {"doubts": ["The cell has a polar distortion in PBEsol but not in r²SCAN+rVV10 and the LDA, so their static permittivities lie on opposite sides of a polar instability.", "In PBEsol the cell is polar, so its permittivity may be a frozen ferroelectric's, and far from that at room temperature."]}, "run_times": ["a search with the learned potential PET-MAD, 2 runs (24 atoms): 116 to 144 s each on 16 vCPUs (AMD EPYC, Intel Xeon).", "PBEsol relaxation in VASP, 7 runs (24 atoms): 211 to 441 s each on 16 vCPUs (AMD EPYC, Intel Xeon).", "PBEsol forces on displaced atoms in VASP, 16 runs (24 atoms): 518 to 3,390 s each on 16 vCPUs (AMD EPYC, Intel Xeon).", "r²SCAN+rVV10 relaxation in VASP, 3 runs (24 atoms): 723 to 2,184 s each on 16 vCPUs (AMD EPYC).", "PBEsol permittivity and Born charges by perturbation theory in VASP, 3 runs (24 atoms): 1,101 to 1,303 s each on 16 vCPUs (AMD EPYC, Intel Xeon).", "r²SCAN+rVV10 forces on displaced atoms in VASP, 9 runs (24 atoms): 444 to 1,144 s each on 16 vCPUs (AMD EPYC, Intel Xeon).", "r²SCAN+rVV10 forces on a crystal that slides across the grid in VASP, 2 runs (24 atoms): 386 to 1,812 s each on 16 vCPUs (AMD EPYC).", "r²SCAN+rVV10 relaxation under constant forces in VASP, 3 runs (24 atoms): 1,321 to 1,869 s each on 16 vCPUs (AMD EPYC).", "r²SCAN+rVV10 levels on a fine mesh in VASP (24 atoms): 591 s on 16 vCPUs (AMD EPYC).", "PBEsol relaxation under constant forces in VASP, 2 runs (24 atoms): 775 to 785 s each on 16 vCPUs (AMD EPYC).", "PBEsol levels on a fine mesh in VASP, 3 runs (24 atoms): 154 to 235 s each on 16 vCPUs (AMD EPYC, Intel Xeon).", "LDA relaxation in VASP, 2 runs (24 atoms): 371 to 834 s each on 16 vCPUs (AMD EPYC).", "LDA forces on displaced atoms in VASP, 4 runs (24 atoms): 222 to 994 s each on 16 vCPUs (AMD EPYC).", "LDA permittivity and Born charges by perturbation theory in VASP (24 atoms): 1,087 s on 16 vCPUs (AMD EPYC).", "LDA relaxation under constant forces in VASP (24 atoms): 439 s on 16 vCPUs (AMD EPYC).", "LDA levels on a fine mesh in VASP (24 atoms): 312 s on 16 vCPUs (AMD EPYC).", "HSE06 single point in VASP, 2 runs (24 atoms): 470 to 839 s each on 32 vCPUs (AMD EPYC, Intel Xeon).", "dielectric-dependent hybrid single point in VASP (24 atoms): 572 s on 32 vCPUs (AMD EPYC)."]}